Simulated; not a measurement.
{"formula": "NiAl2Si", "space_group": "Pnma", "property": "optical response and colour of a metal", "method": {"name": "r²SCAN", "program": "dft", "known_error": "In our tests on 21 metals, its reflectance near 633 nm missed the measured one by 4 percentage points in the median, but by 19 to 28 in copper, TiN and AuAl₂, and in an earlier test by 38 in VN."}, "notes": ["The spectrum is that of independent particles, without local fields or spin–orbit coupling. The free electrons' damping isn't calculated, but taken as 0.1 eV. The transitions between bands are smeared by 0.1 eV, and their lifetimes, which would smooth peaks and dips, are left out.", "A reflectance is a flat surface's at normal incidence, and the colour is that of its mirror reflection in daylight. They and ε are means over polarisations. The film is free-standing and has that mean ε, and the sunlight is AM1.5G. The sphere is far smaller than the wavelength, and a value for a range is a mean over photon energy.", "The lowest plasmon is taken as the first energy at which ε₁ rises through zero with an ε₂ under 2, or under 5 if that zero is sharp. The strongest peak of energy loss can lie far higher. Over 8 eV ε₁ often grazes zero, so the plasmon can be many eV wide, and another zero could have counted. Its energy hasn't been tested against measurement."], "structure": {"cell": {"a": 6.185, "b": 7.413, "c": 4.846}, "sites": [["Ni", "4c", 0.1495, 0.25, 0.0298], ["Al", "8d", 0.1586, 0.5511, 0.8293], ["Si", "4c", 0.0301, 0.25, 0.5642]], "relaxed_in": "r²SCAN", "starting_structure": "a calculated one from the Alexandria database"}, "values": {"unscreened_plasma_energy_of_free_electrons_eV": 4.87, "least_unscreened_plasma_energy_over_polarisations_eV": 4.21, "polarisation_of_plasmon_and_onset": "along c", "lowest_plasmon_eV": 18.2, "interband_onset_eV": null, "reflectance_percent": {"450 nm": 58, "550 nm": 62, "633 nm": 62, "650 nm": 62}, "permittivity_at_633_nm": {"ε1": -0.74, "ε2": 30}, "interband_ε2": {"0.5 eV": 80, "0.75 eV": 47, "1 eV": 39, "1.25 eV": 33, "1.5 eV": 28, "2 eV": 29, "3 eV": 21, "5 eV": 11}, "plasmonic_quality_−ε1/ε2_at_633_nm": 0.02, "colour_CIELAB": {"L*": 83, "a*": -1, "b*": 3, "C*": 3}, "sunlight_absorbed_by_an_opaque_piece_percent": 37, "daylight_through_a_10_nm_film_percent": 16, "width_of_hyperbolic_range_eV": 0.0, "absorption_of_a_small_sphere_in_water_um2_per_um3": {"400 to 700 nm": 10, "700 to 1350 nm": 3.8}, "mean_interband_ε2_from_800_to_2500_nm": 42}, "ground_state": {"method": "r²SCAN", "program": "dft", "energy_above_hull_meV_per_atom": 113, "magnetic_order": "none"}, "notes_on_the_results": {"notes": ["The free electrons' plasma energy is 4.87 eV (4.2 along a, 4.4 along b and 5.8 along c). The plasmon is given for light polarised along c, where the crystal conducts best. With the transitions between bands, the lowest plasmon lies at 18.20 eV, where that polarisation's ε₁ rises through zero and ε₂, with the free electrons' part, is 0.28.", "For light polarised along c, the ε₂ of the transitions between bands is already over 1 at 0.3 eV, the lowest energy that is looked at, so no onset is given. A clear window, in which it stays under 1 just above the plasmon, is looked for only where the plasmon lies under 5 eV.", "At 633 nm, by axis, ε is 14 + 28i along a, −0.15 + 33i along b and −16 + 30i along c. Depending on the polarisation, it reflects 54% along a, 61% along b and 70% along c, a contrast of 16 points.", "The absorption of a small sphere of it in water has no strong, clear peak between 0.5 and 5 eV, but rises to 45 μm² per μm³ by 5 eV. The sphere's plasmon needs ε₁ near −3.5 and a small ε₂.", "From 0.98 eV to 2.66 eV, ε₁ is negative for one polarisation and positive for another. But to count as hyperbolic it has to be larger in size than ε₂ in both, and no such range is 0.05 eV wide. Within that stretch it comes nearest at 2.08 eV, where ε is 14 + 28i along a, −2.4 + 30i along b and −15 + 26i along c."]}, "run_times": {"this_property": ["r²SCAN single point with independent-particle optics (16 atoms, 280 k-points, 140-point k-mesh for the optics, 147 bands, k·p interpolation between the k-points): 2.6 min on 4 vCPUs (Intel Xeon)."]}}